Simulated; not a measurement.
{"formula": "Zr8C3N3S2", "space_group": "P-3m1", "property": "optical response and colour of a metal", "method": {"name": "r²SCAN", "program": "dft", "known_error": "In our tests on 21 metals, its reflectance near 633 nm missed the measured one by 4 percentage points in the median, but by 19 to 28 in copper, TiN and AuAl₂, and in an earlier test by 38 in VN."}, "notes": ["The spectrum is that of independent particles, without local fields or spin–orbit coupling. The free electrons' damping isn't calculated, but taken as 0.1 eV. The transitions between bands are smeared by 0.1 eV, and their lifetimes, which would smooth peaks and dips, are left out.", "A reflectance is a flat surface's at normal incidence, and the colour is that of its mirror reflection in daylight. They and ε are means over polarisations. The film is free-standing and has that mean ε, and the sunlight is AM1.5G. The sphere is far smaller than the wavelength, and a value for a range is a mean over photon energy. The dip is the lowest clear local minimum from 390 to 750 nm, and its place is only rough.", "The lowest plasmon is taken as the first energy at which ε₁ rises through zero with an ε₂ under 2, or under 5 if that zero is sharp. The strongest peak of energy loss can lie far higher. Over 8 eV ε₁ often grazes zero, so the plasmon can be many eV wide, and another zero could have counted. Its energy hasn't been tested against measurement."], "values": {"unscreened_plasma_energy_of_free_electrons_eV": 3.05, "least_unscreened_plasma_energy_over_polarisations_eV": 2.46, "polarisation_of_plasmon_and_onset": "across c", "lowest_plasmon_eV": 21.05, "interband_onset_eV": null, "reflectance_percent": {"450 nm": 37, "550 nm": 57, "633 nm": 60, "650 nm": 62}, "permittivity_at_633_nm": {"ε1": -5.6, "ε2": 17}, "dip_in_reflectance": {"wavelength_nm": 460, "reflectance_percent": 36}, "interband_ε2": {"0.5 eV": 66, "0.75 eV": 42, "1 eV": 43, "1.25 eV": 37, "1.5 eV": 27, "2 eV": 16, "3 eV": 10, "5 eV": 7.6}, "plasmonic_quality_−ε1/ε2_at_633_nm": 0.33, "colour_CIELAB": {"L*": 80, "a*": -3, "b*": 18, "C*": 19}, "sunlight_absorbed_by_an_opaque_piece_percent": 41, "daylight_through_a_10_nm_film_percent": 32, "width_of_hyperbolic_range_eV": 0.0, "absorption_of_a_small_sphere_in_water_um2_per_um3": {"400 to 700 nm": 24, "700 to 1350 nm": 4.4}, "mean_interband_ε2_from_800_to_2500_nm": 41}, "structure": {"cell": {"a": 3.353, "c": 22.795}, "sites": [["Zr", "2c", 0, 0, 0.172], ["Zr", "2c", 0, 0, 0.3343], ["Zr", "2d", "1/3", "2/3", 0.0574], ["Zr", "2d", "1/3", "2/3", 0.4412], ["C", "1a", 0, 0, 0], ["C", "2d", "1/3", "2/3", 0.8788], ["N", "1b", 0, 0, 0.5], ["N", "2d", "1/3", "2/3", 0.6116], ["S", "2d", "1/3", "2/3", 0.2544]], "relaxed_in": "r²SCAN", "starting_structure": "a calculated one from the Open Quantum Materials Database"}, "ground_state": {"method": "r²SCAN", "program": "dft", "energy_above_hull_meV_per_atom": 82, "magnetic_order": "none"}, "notes_on_the_results": {"notes": ["The free electrons' plasma energy is 3.05 eV (3.3 across c and 2.5 along c). The plasmon is given for light polarised across c, where the crystal conducts best. That polarisation's ε₁ first rises through zero at 0.84 eV, but with an ε₂ of 45 that is too damped to count as a plasmon. The lowest zero that is sharp, or has little loss, is the plasmon at 21.05 eV.", "Up to 8 eV, the mean ε₂ of the transitions between bands has a local peak of 10 at 3.0 eV. For light polarised across c, the ε₂ of the transitions between bands is already over 1 at 0.3 eV, the lowest energy that is looked at, so no onset is given. A clear window, in which it stays under 1 just above the plasmon, is looked for only where the plasmon lies under 5 eV.", "Between 0.5 and 5 eV, a small sphere of it in water absorbs with its most prominent peak at 3.18 eV, where its cross-section for each volume is 41 μm² per μm³ and ε is −0.36 + 6.0i. The sphere's plasmon needs ε₁ near −3.5 and a small ε₂.", "From 0.99 eV to 1.85 eV, ε₁ is negative for one polarisation and positive for another, and that is the widest of several such stretches. But to count as hyperbolic it has to be larger in size than ε₂ in both, and no such range is 0.05 eV wide. Within that stretch it comes nearest at 1.28 eV, where ε is −15 + 39i across c and 9.8 + 31i along c."]}, "run_times": {"this_property": ["r²SCAN single point with independent-particle optics (16 atoms, 338 k-points, 178 bands, k·p interpolation between the k-points): 3.6 min on 4 vCPUs (Intel Xeon)."]}}